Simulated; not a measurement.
{"material": "amorphous La₅₁Hf₄₉ oxynitride with 12% N", "family": "amorphous high-κ oxides", "design": {"base": "Hf", "second": "La", "second_percent": 51, "third": null, "third_percent": 0, "fourth": null, "fourth_percent": 0, "nitrogen": 12}, "nominal_atomic_percent": {"Hf": 18.52, "La": 19.27, "N": 7.47, "O": 54.75}, "method": "One cell of this glass, which learned potentials quenched from the melt and DFT then relaxed. One cell's values scatter about the glass's. Springs kept the hot anions from pairing. So fast a quench leaves more disorder than a real glass has, and the composition may really crystallise or unmix. VASP then calculated the cells in r²SCAN+rVV10 at one k-point, without spin. A cell counts as relaxed if no force is over 0.15 eV/Å. A learned potential proposes how the ions follow a strain or a field, and directions in which it slides are pinned. That can leave one cell's modulus a fifth too high. The moduli are Voigt's averages, an upper bound. Neighbours are counted within 1.32 times the cation's usual distance to its three nearest anions, and their means are over the cations. The mean bond length averages each kind of bond's median. The formation energy is from the elements' crystals and molecules, whose runs had their own cutoff and k-meshes, with no correction. The electrons' responses are plain r²SCAN's. The spectrum is of independent electrons on a finer mesh, with the empty bands raised by HSE06's shift. Tauc's line is fitted where α is 30,000 to 200,000 per cm, and no gap is given where it ends well below the cells' lowest transitions. The index is at 633 nm, from ε∞ in a finite field, with that spectrum's dispersion.", "check_against_measurements": {"summary": "Against measurements on dense films and bulk glasses of oxides and oxynitrides, this method's mean error, and its root-mean-square error in a change, were: density 1% low and 5% (45 cases); Young's modulus 18% low and 21% (29 cases); index 1% high and 3% (34 cases); dielectric constant κ 3% low and 37% (76 cases); Tauc gap 13% low and 23% (31 cases, and 1 with no value). Over amorphous materials of all sorts, they were 1% high and 2% for 50 bond lengths, and 1% high and 13% for 53 coordination numbers. No formation energy or thermal conductivity was compared.", "properties": {"density": {"bar": "met", "least_change_taken_as_resolved": "12%"}, "Young's modulus": {"bar": "missed, with an error in a change of 21% (23% among films), against a bar of 11% and 64% for predicting no change", "least_change_taken_as_resolved": "26%"}, "refractive index": {"bar": "missed, with an error in a change of 4.1% among films, against a bar of 3.5% and 19% for predicting no change", "least_change_taken_as_resolved": "7%"}, "dielectric constant κ": {"bar": "missed, with an error in a change of 37% (45% among films), against a bar of 15% and 90% for predicting no change", "least_change_taken_as_resolved": "57%"}, "Tauc gap": {"bar": "missed, with an error in a change of 23%, against a bar of 9% and 39% for predicting no change", "least_change_taken_as_resolved": "26%"}, "mean bond length": {"bar": "missed, with an error in a change of 2.7% among films, against a bar of 2% and 22% for predicting no change", "least_change_taken_as_resolved": "4%"}, "mean coordination number": {"bar": "missed, with an error in a change of 13% (15% among films), against a bar of 10% and 69% for predicting no change", "least_change_taken_as_resolved": "17%"}}}, "known_limit": "In the comparison with measurements, five of nine films with much La or Zr had a calculated κ of 1.6 to 1.8 times the measured one, though two of LaLuO₃ had a third too little. So a rise in κ that comes from adding either may not be real.", "atoms_in_the_cell": {"Hf": 18, "La": 19, "N": 7, "O": 54}, "density_g_per_cm3": 7.929, "youngs_modulus_gpa": 126.2, "mean_coordination": 6.405, "mean_bond_length_angstrom": 2.32, "formation_energy_ev_per_atom": -3.502, "static_dielectric_constant": 22.704, "refractive_index": 2.184, "tauc_gap_ev": 3.995, "bulk_modulus_gpa": 127.502, "shear_modulus_gpa": 47.265, "electronic_dielectric_constant": 4.578, "hse06_gap_between_levels_at_gamma_ev": 3.648, "failures": [], "structure_from_the_learned_potential": {"cubic_cell_side_angstrom": 11.324, "positions_angstrom": {"Hf": [[4.091, 0.523, 3.207], [9.472, 3.705, 2.207], [4.048, 3.717, 10.292], [1.676, 1.622, 9.122], [9.299, 9.447, 1.424], [0.124, 4.362, 5.073], [10.092, 9.299, 4.611], [9.917, 1.093, 4.027], [0.461, 4.187, 10.359], [7.997, 10.358, 9.865], [7.925, 8.972, 6.9], [5.39, 6.67, 5.685], [2.941, 6.643, 0.541], [4.167, 9.524, 6.665], [6.714, 11.272, 5.236], [2.332, 7.475, 4.715], [0.168, 6.449, 2.335], [0.544, 9.107, 10.593]], "La": [[4.029, 3.42, 5.759], [5.214, 1.059, 8.208], [9.695, 1.423, 7.487], [3.71, 10.732, 10.988], [6.806, 1.465, 1.387], [10.612, 1.159, 0.123], [7.7, 3.372, 5.271], [2.339, 6.307, 7.986], [1.596, 1.091, 5.574], [0.352, 9.588, 7.398], [5.636, 8.768, 2.639], [1.46, 9.823, 2.393], [2.003, 3.042, 2.261], [7.625, 3.62, 9.728], [8.298, 6.602, 3.842], [5.897, 5.207, 1.52], [5.661, 7.608, 9.745], [9.581, 5.818, 7.315], [9.119, 6.869, 10.881]], "N": [[1.202, 11.056, 10.375], [6.177, 10.141, 6.875], [1.054, 2.673, 0.153], [8.093, 9.597, 4.821], [9.766, 9.54, 10.727], [9.469, 5.052, 5.13], [10.744, 2.392, 5.314]], "O": [[6.011, 9.971, 10.345], [0.451, 5.185, 6.94], [9.681, 5.737, 1.56], [8.474, 3.599, 7.552], [3.586, 4.665, 0.969], [2.262, 8.335, 6.65], [2.037, 0.705, 3.136], [5.808, 3.329, 0.072], [4.279, 8.297, 4.803], [5.274, 3.545, 8.761], [9.972, 8.252, 6.384], [3.712, 9.971, 2.166], [10.307, 10.585, 2.822], [4.859, 7.29, 0.89], [0.522, 7.893, 9.005], [9.034, 10.422, 7.994], [2.112, 3.952, 9.243], [9.966, 5.093, 9.742], [10.8, 10.994, 5.444], [0.79, 6.274, 4.341], [8.338, 2.103, 3.173], [2.239, 7.266, 2.478], [2.913, 1.942, 7.402], [7.342, 7.094, 6.268], [8.194, 11.038, 0.74], [7.698, 1.053, 9.468], [8.367, 1.006, 5.516], [1.068, 9.078, 4.46], [3.581, 1.713, 10.037], [5.87, 4.758, 5.72], [0.085, 4.416, 2.84], [7.827, 8.134, 1.532], [7.055, 5.861, 10.677], [5.941, 6.677, 3.65], [5.872, 1.702, 6.089], [3.71, 5.986, 9.988], [3.352, 5.927, 5.76], [10.157, 7.858, 3.203], [4.762, 7.599, 7.486], [4.318, 2.475, 3.571], [11.247, 8.318, 1.086], [10.741, 1.971, 2.342], [7.795, 8.298, 8.981], [8.889, 2.956, 0.459], [3.66, 10.491, 8.324], [4.567, 0.926, 1.25], [11.036, 2.447, 9.278], [3.88, 11.038, 5.226], [1.935, 3.336, 4.744], [6.075, 11.197, 3.319], [2.462, 8.527, 11.165], [1.0, 5.781, 0.4], [7.665, 4.507, 2.846], [0.666, 0.551, 7.687]]}}, "structure_relaxed_by_dft": {"cubic_cell_side_angstrom": 11.258, "positions_angstrom": {"Hf": [[4.087, 0.519, 3.173], [9.431, 3.677, 2.193], [4.018, 3.704, 10.23], [1.67, 1.596, 9.086], [9.257, 9.359, 1.451], [0.133, 4.345, 5.051], [10.066, 9.231, 4.594], [9.848, 1.06, 3.994], [0.436, 4.134, 10.279], [7.948, 10.29, 9.822], [7.887, 8.926, 6.869], [5.335, 6.637, 5.649], [2.924, 6.589, 0.553], [4.132, 9.472, 6.653], [6.631, 11.201, 5.209], [2.313, 7.454, 4.687], [0.157, 6.415, 2.329], [0.541, 9.02, 10.518]], "La": [[4.014, 3.396, 5.759], [5.208, 1.052, 8.187], [9.644, 1.43, 7.429], [3.697, 10.654, 10.909], [6.773, 1.47, 1.343], [10.531, 1.108, 0.136], [7.643, 3.341, 5.222], [2.289, 6.284, 7.951], [1.595, 1.073, 5.53], [0.311, 9.562, 7.413], [5.657, 8.743, 2.582], [1.473, 9.764, 2.33], [2.029, 3.021, 2.251], [7.597, 3.605, 9.658], [8.229, 6.568, 3.844], [5.906, 5.212, 1.482], [5.625, 7.562, 9.687], [9.502, 5.791, 7.28], [9.1, 6.838, 10.793]], "N": [[1.184, 10.967, 10.289], [6.147, 10.091, 6.888], [1.098, 2.618, 0.121], [8.035, 9.522, 4.769], [9.725, 9.5, 10.674], [9.418, 5.043, 5.103], [10.669, 2.375, 5.275]], "O": [[5.958, 9.915, 10.307], [0.451, 5.144, 6.924], [9.613, 5.693, 1.566], [8.425, 3.568, 7.492], [3.578, 4.638, 0.981], [2.218, 8.333, 6.617], [2.032, 0.691, 3.108], [5.781, 3.315, 0.053], [4.254, 8.282, 4.784], [5.224, 3.542, 8.683], [9.918, 8.198, 6.35], [3.718, 9.92, 2.158], [10.289, 10.531, 2.787], [4.832, 7.281, 0.851], [0.489, 7.771, 8.961], [9.009, 10.364, 7.958], [2.091, 3.934, 9.172], [9.884, 5.037, 9.661], [10.721, 10.939, 5.43], [0.745, 6.282, 4.343], [8.287, 2.087, 3.131], [2.224, 7.207, 2.477], [2.905, 1.917, 7.359], [7.285, 7.051, 6.26], [8.129, 10.936, 0.761], [7.636, 1.047, 9.452], [8.304, 0.977, 5.46], [1.061, 9.06, 4.407], [3.566, 1.699, 9.988], [5.842, 4.742, 5.654], [0.104, 4.394, 2.842], [7.779, 8.035, 1.488], [7.022, 5.833, 10.578], [5.883, 6.657, 3.619], [5.855, 1.707, 6.07], [3.676, 5.948, 9.932], [3.319, 5.896, 5.721], [10.068, 7.833, 3.15], [4.704, 7.554, 7.462], [4.297, 2.471, 3.556], [11.159, 8.234, 1.066], [10.682, 1.959, 2.325], [7.779, 8.245, 8.943], [8.852, 2.95, 0.442], [3.612, 10.435, 8.305], [4.527, 0.95, 1.224], [10.936, 2.407, 9.25], [3.942, 10.997, 5.202], [1.923, 3.314, 4.728], [6.066, 11.147, 3.263], [2.435, 8.484, 11.141], [0.983, 5.731, 0.375], [7.603, 4.462, 2.832], [0.656, 0.554, 7.643]]}}, "run_times": ["melt and quench on the learned potential PET-MAD-S 1.6 (with VASP's single points, to correct its pressure), 6 runs (98 to 103 atoms): 4,439 to 13,623 s each on 4 vCPUs (AMD EPYC, Intel Xeon).", "r²SCAN+rVV10 relaxation in VASP, 6 runs (98 to 103 atoms): 853 to 8,049 s each on 16 vCPUs (AMD EPYC, Intel Xeon).", "r²SCAN response to a field in VASP, 4 runs (98 to 103 atoms): 2,945 to 4,804 s each on 16 vCPUs (AMD EPYC, Intel Xeon).", "r²SCAN+rVV10 force constants in VASP, 4 runs (98 to 103 atoms): 952 to 2,969 s each on 16 vCPUs (AMD EPYC).", "r²SCAN+rVV10 elastic constants in VASP, 6 runs (98 to 103 atoms): 1,770 to 2,801 s each on 16 vCPUs (AMD EPYC, Intel Xeon).", "HSE06 levels in VASP, 4 runs (98 to 103 atoms): 501 to 574 s each on 16 vCPUs (AMD EPYC, Intel Xeon).", "r²SCAN optical spectrum in VASP, 4 runs (98 to 103 atoms): 952 to 1,509 s each on 16 vCPUs (AMD EPYC, Intel Xeon).", "r²SCAN response to a field in VASP (again, by damped steps, as the Born charges had missed their sum rule) (103 atoms): 4,392 s on 16 vCPUs (AMD EPYC)."]}